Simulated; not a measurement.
{"formula": "Zn2SnGeN4", "space_group": "I-4", "property": "Seebeck coefficient against doping and temperature", "of": {"carriers": "holes"}, "method": {"name": "Boltzmann equation at a constant relaxation time, on HSE06's bands with spin–orbit coupling, as our own script fitted them to its levels and r²SCAN's", "program": "The DFT code and BoltzTraP2 26.3.1", "known_error": "In our only tests with gaps over 1 eV in r²SCAN, on three oxides and TiCoSb, whose gaps reach 2.2 eV, it fell short of all 14 measured coefficients, typically by a third."}, "notes": ["BoltzTraP2 interpolated the bands from 382 k-points that symmetry leaves distinct, and misses further points near the edges by about 1 meV.", "Each mass is that of one parabolic band with as many holes and the same conductivity or Seebeck coefficient.", "The values without an axis are for grains of all orientations side by side.", "While one sign of carrier conducts, the coefficient depends on how the relaxation time changes with energy, and not on its length. The second set of values has scattering in proportion to the density of states, which in doped crystals missed measurements by more, nearly always falling short, and sometimes had the wrong sign.", "Doping only moves the Fermi level in the static crystal's bands, which is crude at 10²¹ per cm³. Phonon drag and polarons are left out, and whether the crystal can be so doped or so heated isn't calculated.", "The remaining notes are on the crystal's structure and ground state.", "The gap in r²SCAN is typically 20 to 30% too narrow, by our tests."], "caution": "Some of these results are doubtful; see the notes after them.", "structure": {"cell": {"a": 4.647, "c": 9.166}, "sites": [["Zn", "2a", 0, 0, 0], ["Zn", "2c", 0, 0.5, 0.25], ["Sn", "2b", 0, 0, 0.5], ["Ge", "2d", 0, 0.5, 0.75], ["N", "8g", 0.2306, 0.2647, 0.8673]], "relaxed_in": "r²SCAN", "starting_structure": "a calculated one from the Open Quantum Materials Database"}, "values": {"net_doping_per_cm3": [1e+18, 1e+19, 1e+20, 1e+21], "seebeck_coefficient_microvolt_per_K": {"300 K": [650, 452, 257, 92], "600 K": [737, 539, 342, 158], "900 K": [788, 590, 392, 202]}, "seebeck_coefficient_with_scattering_by_density_of_states_microvolt_per_K": {"300 K": [594, 398, 210, 63], "600 K": [687, 488, 293, 114], "900 K": [735, 537, 340, 151]}, "seebeck_coefficient_by_axis_microvolt_per_K": {"a": {"300 K": [650, 452, 257, 93], "600 K": [737, 539, 342, 158], "900 K": [789, 590, 393, 202]}, "c": {"300 K": [651, 453, 258, 92], "600 K": [736, 538, 341, 156], "900 K": [787, 589, 392, 201]}}, "conductivity_over_relaxation_time_1e18_per_ohm_m_s": {"300 K": [0.028, 0.28, 2.8, 27], "600 K": [0.027, 0.27, 2.7, 26], "900 K": [0.025, 0.25, 2.5, 24]}, "conductivity_over_relaxation_time_by_axis_1e18_per_ohm_m_s": {"a": {"300 K": [0.026, 0.26, 2.6, 26], "600 K": [0.026, 0.26, 2.5, 25], "900 K": [0.024, 0.24, 2.4, 23]}, "c": {"300 K": [0.03, 0.3, 3.1, 30], "600 K": [0.029, 0.29, 2.9, 28], "900 K": [0.028, 0.28, 2.8, 27]}}, "fermi_level_below_the_valence_band_top_eV": {"300 K": [-0.12, -0.06, 0.0, 0.11], "600 K": [-0.31, -0.19, -0.07, 0.09], "900 K": [-0.52, -0.34, -0.16, 0.05]}, "conductivity_mass_in_electron_masses": {"300 K": [1.0, 1.0, 1.0, 1.0], "600 K": [1.0, 1.0, 1.1, 1.1], "900 K": [1.1, 1.1, 1.1, 1.2]}, "seebeck_mass_in_electron_masses": {"300 K": [3.4, 3.4, 3.3, 3.3], "600 K": [3.3, 3.3, 3.3, 3.3], "900 K": [3.3, 3.3, 3.3, 3.3]}, "highest_power_factor_over_relaxation_time_1e10_W_per_m_K2_s": {"300 K": 25, "600 K": 65, "900 K": 100}, "doping_at_that_power_factor_per_cm3": {"300 K": 5e+20, "600 K": 1e+21, "900 K": 1e+21}, "seebeck_coefficient_at_that_power_factor_microvolt_per_K": {"300 K": 137, "600 K": 158, "900 K": 202}, "gap_of_these_bands_eV": 2.03}, "ground_state": {"method": "r²SCAN", "program": "dft", "energy_above_hull_meV_per_atom": 15, "magnetic_order": "none"}, "notes_on_the_results": {"notes": ["The bands are r²SCAN's, corrected by a fit to HSE06's own levels at 52 k-points. Near the edges the fit misses a point that is left out of it by about 5 meV, on average.", "The bands have a gap of 2.03 eV, against a gap of 1.16 eV in r²SCAN with spin–orbit coupling.", "Within 0.3 eV of their top, the valence bands have maxima at Γ (one valley, shared by 3 bands).", "The highest power factor is sought among the dopings of 10¹⁷ to 10²¹ per cm³ that give the coefficient the carriers' own sign, and leave the Fermi level within 0.5 eV of the gap. At 600 and 900 K it is still rising at one of those limits."]}, "run_times": {"this_property": ["r²SCAN+SOC single point with band energies, 4 runs (8 atoms, 5×5×5 k-mesh): from 7 s (bands at 24 k-points) to 45 s (bands at 163 k-points) on 16 vCPUs (AMD EPYC), summing to 82 s.", "r²SCAN+SOC single point with band energies, 2 runs (8 atoms, 5×5×5 k-mesh, bands at 14 k-points): 15 s each on 4 vCPUs (AMD EPYC).", "Gaussian-process model of a hybrid's correction to the bands, 3 runs: 2 to 3 s each on 4 vCPUs (AMD EPYC), summing to 7 s.", "HSE06+SOC single point with band energies, 2 runs (8 atoms, 4×4×4 k-mesh, light settings): 58 s (bands at 17 k-points) and 61 s (bands at 21 k-points) on 16 vCPUs (AMD EPYC).", "BoltzTraP2, band interpolation and Boltzmann transport (8 atoms, 10 bands, 382 irreducible k-points): 29 s on 4 vCPUs (AMD EPYC).", "BoltzTraP2, band interpolation and search for valleys (8 atoms, 10 bands, 382 irreducible k-points): 29 s on 4 vCPUs (AMD EPYC).", "Together these used 60 vCPU-minutes."]}}